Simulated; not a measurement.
{"formula": "PtAg6Au8", "space_group": "R-3", "property": "electric field gradients and quadrupole couplings", "method": {"name": "r²SCAN", "program": "dft", "known_error": "These runs use's own PAW data, which differ from the ground state's."}, "notes": ["The gradients are for atoms at rest. Vzz is the tensor's principal value of largest size. A coupling is the size of eQVzz/h, for the isotope's tabulated quadrupole moment Q (Stone, IAEA, INDC(NDS)-0833, 2021). A site's number counts its element's sites in the structure's order.", "Spin–orbit coupling is left out, which can move the gradients at and beside Pt and Au. In our tests it moved some heavy elements' by next to nothing, and Bi's in Bi₂Se₃ by over half.", "We haven't compared a gradient at Pt with measurement, so the known error doesn't cover it."], "caution": "Some of these results are doubtful; see the notes after them.", "structure": {"cell": {"a": 7.224, "c": 17.584}, "sites": [["Pt", "3a", 0, 0, 0], ["Ag", "18f", 0.0206, 0.2448, 0.7081], ["Au", "6c", 0, 0, 0.4195], ["Au", "18f", 0.0545, 0.8027, 0.1326]], "relaxed_in": "r²SCAN", "starting_structure": "a calculated one from the Alexandria database"}, "values": {"sites": {"Pt": {"Vzz_1e21_V_per_m2": -3.96, "asymmetry": 0.0}, "Ag": {"Vzz_1e21_V_per_m2": -4.36, "asymmetry": 0.46}, "Au1": {"Vzz_1e21_V_per_m2": -4.4, "asymmetry": 0.0, "Vzz_axis": "along c (towards a neighbouring Au)", "isotope": "197Au", "quadrupole_coupling_size_MHz": 58.2, "highest_NQR_line_MHz": 29.1}, "Au2": {"Vzz_1e21_V_per_m2": 8.43, "asymmetry": 0.84, "Vzz_axis": "at 57° to its shortest bond (to Au)", "isotope": "197Au", "quadrupole_coupling_size_MHz": 111, "highest_NQR_line_MHz": 61.9}}}, "ground_state": {"method": "r²SCAN", "program": "dft", "energy_above_hull_meV_per_atom": 64, "magnetic_order": "none"}, "notes_on_the_results": {"notes": ["By Löwdin's projections in the DFT code, Au1's d orbitals hold 9.78 electrons, and dxy + dx²−y² − (dxz + dyz)/2 − dz² is +0.01, with z along the axis of Vzz; Au2's d orbitals hold 9.78 electrons, and dxy + dx²−y² − (dxz + dyz)/2 − dz² is −0.02, with z along the axis of Vzz. These counts move charge from anions to cations, so they compare only between sites with like neighbours, and to about 0.03 electron. A positive imbalance makes Vzz more positive, but uneven p orbitals, which aren't counted, often outweigh it.", "The gradient at Pt is what is left of large parts that cancel.", "The gradient at Au1 and Au2 is less sure than the known error says. Those of linear gold(I) were 11 to 38% too small, and those of square-planar gold(III) up to 1.9 mm/s off, most of all where the measured one is near zero.", "At Pt and Ag, a coarser mesh of k-points may change the gradient by up to a quarter, or by 0.04 × 10²¹ V/m² where it is small.", "Where the asymmetry is near 1, Vzz's sign and axis say little."]}, "run_times": {"this_property": ["r²SCAN single point with electric field gradients (15 atoms, 9×9×9 k-mesh): 37 s on 16 vCPUs (Intel Xeon).", "r²SCAN single point with electric field gradients on a coarser k-mesh as a check (15 atoms, 7×7×7 k-mesh): 2.2 min on 4 vCPUs (Intel Xeon).", "r²SCAN single point (15 atoms, 7×7×7 k-mesh): 30 s on 16 vCPUs (Intel Xeon).", "Together these used 27 vCPU-minutes."]}}